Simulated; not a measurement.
{"formula": "CuAlS2", "space_group": "I-42d", "property": "relaxed structure and ground state", "method": {"name": "r²SCANh", "program": "dft", "in_general": "The crystal is relaxed with density functional theory in a plane-wave PAW code, using r²SCANh, a hybrid of r²SCAN with a tenth of exact exchange, with spin. DFT starts from a learned potential's guess (PET-MAD or PET-OMat) where that lies near the starting structure, and from the starting structure too where the guess goes far. A few collinear magnetic orders are tried wherever a moment survives, and the relaxation keeps the starting symmetry unless such an order lowers it. All this is at 0 K, for perfectly ordered crystals, without zero-point energy, spin–orbit coupling, a Hubbard U or long-range dispersion forces. Here r²SCAN relaxes each crystal first and searches its magnetic orders. r²SCANh then relaxes it again on a coarser k-mesh, and its energy is corrected to the usual mesh by the change that r²SCAN shows between the two. That leaves an error of about 2 meV per atom in an insulator, and up to 20 in a metal. Where both functionals give a crystal no moments and a gap of over 0.15 eV, and r²SCAN shows that the coarser mesh displaces its structure, that is corrected in the same way."}, "values": {"volume_Å3_per_atom": 18.4, "density_g_per_cm3": 3.49, "formation_energy_eV_per_atom": -1.024, "band_gap_eV": 3.01, "least_direct_gap_eV": 3.01, "magnetic_order": "none"}, "structure": {"cell": {"a": 5.304, "c": 10.462}, "sites": [["Cu", "4a", 0, 0, 0], ["Al", "4b", 0, 0, 0.5], ["S", "8d", 0.2589, 0.25, 0.125]], "relaxed_in": "r²SCANh", "starting_structure": "a measured one from the Crystallography Open Database", "before_relaxation": {"space_group": "I-42d", "cell": {"a": 5.334, "c": 10.444}, "sites": [["Cu", "4a", 0, 0, 0], ["Al", "4b", 0, 0, 0.5], ["S", "8d", 0.268, 0.25, 0.125]]}}, "measured": ["Measured at an unlisted temperature: a = 5.334 Å and c = 10.444 Å (Brandt et al., Solid State Communications, 1973; COD 9009930). The relaxed volume is 0.9% smaller. In the measured cell, the relaxed fractional coordinates put every atom within 0.05 Å of its measured place."], "notes_on_the_results": {"notes": ["Relaxed CuAlS₂: space group I-42d, 8 atoms in the primitive cell, 18.40 Å³ per atom, 3.49 g/cm³", "Neighbours: Cu has 4 S at 2.31 Å [CuS₄ tetrahedron]. Al has 4 S at 2.26 Å [AlS₄ tetrahedron]. S has 2 Al at 2.26 Å and 2 Cu at 2.31 Å. The shortest Cu–Cu distance is 3.72 Å, Cu–Al 3.72 Å and Al–Al 3.72 Å.", "Formation energy: −1.024 eV per atom, from fcc Cu (space group Fm-3m), fcc Al (space group Fm-3m) and orthorhombic S₈ (space group Fddd).", "Magnetism: no moments.", "r²SCAN had relaxed the crystal to 18.36 Å³ per atom.", "Band gap (r²SCANh): 3.01 eV, direct, at Γ. On this structure r²SCAN's gap is 2.29 eV, and direct."]}, "run_times": {"this_calculation": ["r²SCAN single point, 4 runs (8 atoms): from 3 s (32 k-points) to 14 s (75 k-points, spin-polarised) on 4 vCPUs, summing to 27 s.", "r²SCAN relaxation (8 atoms, 75 k-points, 4 steps): 14 s on 4 vCPUs (Intel Xeon).", "r²SCANh relaxation (8 atoms, 32 k-points, 4 steps): 65 s on 16 vCPUs (AMD EPYC).", "r²SCAN single point with band energies, 2 runs (8 atoms, 75 k-points): 4 s (bands at 11 k-points) and 8 s (bands at 61 k-points) on 4 vCPUs (AMD EPYC).", "r²SCANh single point with band energies (8 atoms, 75 k-points, bands at 2 k-points): 14 s on 16 vCPUs (AMD EPYC).", "Together these used 25 vCPU-minutes."]}}